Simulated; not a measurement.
{"formula": "W2Al", "space_group": "P-3m1", "property": "orbital make-up of the electronic states", "method": {"name": "r²SCAN, with Löwdin's projections of the states", "program": "our DFT code", "known_error": "In our tests on 61 crystals, our DFT code and VASP agreed within 0.05 eV on a centre and 1 point on a share nine times in ten, but another choice of orbitals often changes a share by 10 to 60% of itself, and typically moves a centre by 0.1 eV, or by 0.3 for an early metal's d and 0.7 for a metal's p."}, "notes": ["Our DFT code projects the states on free atoms' orbitals, made orthogonal by Löwdin's method, and our own script averages over energy, so counts and shares are approximate.", "A shell's centre is the mean energy of the middle 80% of its filled states, over all its element's atoms, and its marks are the means around their 10% and 90% points. Its count includes its share of the bonds, so a formally empty shell has one too.", "Energies are from the Fermi level, and states are counted down to −17 eV. A shell may have gaps between its marks, so its centre is a mean and needn't be a level. Weight in a distant band can pull a mark far out, and the centre too.", "Densities of states are of both spins, and are converged to about 5%, except beside narrow peaks and in dips. Those at the Fermi level are averaged over about 0.1 eV, so beside a steep edge they take in its tail.", "The rest of the states lies in shells that aren't named, such as most elements' outer s, or in no orbital, as between the atoms. Most metals' empty p shells aren't projected on, so their neighbours' counts and shares take in part of that weight.", "These states are calculated without spin–orbit coupling, which would split W 5d."], "structure": {"cell": {"a": 4.438, "c": 2.724}, "sites": [["W", "2d", "1/3", "2/3", 0.3669], ["Al", "1a", 0, 0, 0]], "relaxed_in": "r²SCAN", "starting_structure": "a calculated one from the Alexandria database"}, "values": {"filled_shells": {"W 5d": {"electrons_per_atom": 5.1, "centre_eV": -2.93, "lower_mark_eV": -5.5, "upper_mark_eV": -1.0}, "Al 3p": {"electrons_per_atom": 2.3, "centre_eV": -4.25, "lower_mark_eV": -7.5, "upper_mark_eV": -1.4}}, "states_at_the_fermi_level_per_eV_per_atom": 0.49, "mean_states_per_eV_per_atom_in_ranges_from_the_fermi_level": {"−1.5 to 0 eV": 0.47, "−0.3 to 0 eV": 0.49, "0 to 0.3 eV": 0.45, "0 to 1.5 eV": 0.45}, "shares_at_the_fermi_level_percent": {"W 5d": 81, "Al 3p": 10, "the rest": 8}, "states_at_the_fermi_level_per_eV_per_atom_of_its_element": {"W 5d": 0.6, "Al 3p": 0.15}}, "ground_state": {"method": "r²SCAN", "program": "our DFT code", "energy_above_hull_meV_per_atom": 74, "magnetic_order": "none"}, "notes_on_the_results": {"notes": ["Within 1.5 eV of the Fermi level the density of states, per eV and atom and averaged over about 0.1 eV, is highest (0.90) at the lower end of that range. Within 1.5 eV of the Fermi level it is lowest (0.24) at −0.85 eV."]}, "run_times": {"this_property": ["Our DFT code, r²SCAN single point with density of states (3 atoms, 1,053 k-points, 6,936-point k-mesh for the density of states): 19 s on 4 vCPUs (Intel Xeon)."]}}